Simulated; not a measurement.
{"formula": "Sc6Ag5Au", "space_group": "Cmmm", "property": "electric field gradients and quadrupole couplings", "method": {"name": "r²SCAN", "program": "dft", "known_error": "These runs use's own PAW data, which differ from the ground state's."}, "notes": ["The gradients are for atoms at rest. Vzz is the tensor's principal value of largest size. A coupling is the size of eQVzz/h, for the isotope's tabulated quadrupole moment Q (Stone, IAEA, INDC(NDS)-0833, 2021). A site's number counts its element's sites in the structure's order.", "Spin–orbit coupling is left out, which can move the gradients at and beside Au. In our tests it moved some heavy elements' by next to nothing, and Bi's in Bi₂Se₃ by over half."], "caution": "Some of these results are doubtful; see the notes after them.", "structure": {"cell": {"a": 4.82, "b": 14.474, "c": 6.812}, "sites": [["Sc", "4k", 0, 0, 0.2544], ["Sc", "8n", 0, 0.3351, 0.2504], ["Ag", "2b", 0.5, 0, 0], ["Ag", "4i", 0, 0.1656, 0], ["Ag", "4j", 0, 0.1715, 0.5], ["Au", "2c", 0.5, 0, 0.5]], "relaxed_in": "r²SCAN", "starting_structure": "a calculated one from the Alexandria database"}, "values": {"sites": {"Sc1": {"Vzz_1e21_V_per_m2": 0.58, "asymmetry": 0.9, "isotope": "45Sc", "quadrupole_coupling_size_MHz": 3.06, "highest_NQR_line_MHz": 0.599}, "Sc2": {"Vzz_1e21_V_per_m2": 0.29, "asymmetry": 0.71, "isotope": "45Sc", "quadrupole_coupling_size_MHz": 1.53, "highest_NQR_line_MHz": 0.311}, "Ag1": {"Vzz_1e21_V_per_m2": 2.2, "asymmetry": 0.1}, "Ag2": {"Vzz_1e21_V_per_m2": null}, "Ag3": {"Vzz_1e21_V_per_m2": -0.93, "asymmetry": 0.13}, "Au": {"Vzz_1e21_V_per_m2": -1.25, "asymmetry": 0.49, "Vzz_axis": "along a", "isotope": "197Au", "quadrupole_coupling_size_MHz": 16.5, "highest_NQR_line_MHz": 8.56}}}, "ground_state": {"method": "r²SCAN", "program": "dft", "energy_above_hull_meV_per_atom": 12, "magnetic_order": "none"}, "notes_on_the_results": {"notes": ["In 10²¹ V/m², Vzz comes out as −0.3 (asymmetry 0.62) at Ag2. That isn't given as a value, since it changes much with the k-points.", "At Au, a coarser mesh of k-points changes the gradient by 23%.", "By Löwdin's projections in the DFT code, Au's d orbitals hold 9.58 electrons, and dxy + dx²−y² − (dxz + dyz)/2 − dz² is 0.00, with z along the axis of Vzz. These counts move charge from anions to cations, so they compare only between sites with like neighbours, and to about 0.03 electron. A positive imbalance makes Vzz more positive, but uneven p orbitals, which aren't counted, often outweigh it.", "The gradient at Au is less sure than the known error says. Those of linear gold(I) were 11 to 38% too small, and those of square-planar gold(III) up to 1.9 mm/s off, most of all where the measured one is near zero.", "At Sc1, Sc2, Ag1 and Ag3, a coarser mesh of k-points may change the gradient by up to a quarter, or by 0.04 × 10²¹ V/m² where it is small.", "Where the asymmetry is near 1, Vzz's sign and axis say little."]}, "run_times": {"this_property": ["r²SCAN single point with electric field gradients (12 atoms, 900 k-points): 77 s on 4 vCPUs (Intel Xeon).", "r²SCAN single point with electric field gradients on a coarser k-mesh as a check (12 atoms, 420 k-points): 60 s on 4 vCPUs (Intel Xeon).", "r²SCAN single point (12 atoms, 420 k-points): 16 s on 16 vCPUs (AMD EPYC).", "Together these used 13 vCPU-minutes."]}}